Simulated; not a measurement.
{"formula": "Ho2O3", "space_group": "Ia-3", "property": "elastic stiffness", "method": {"name": "r²SCAN, from the stresses under strains of about 1% with the atoms relaxed, at 0 K", "program": "our DFT code", "known_error": "In our tests of r²SCAN on semiconductors and insulators without moments, the bulk modulus was typically 6% from the measured one (167 crystals), and the shear modulus 4%, mostly too high (57)."}, "notes": ["The constants are the independent ones, in Voigt's notation.", "The first three moduli are a polycrystal's, as Hill's means of Reuss's and Voigt's bounds, and they give the sound speeds and the Debye temperature. The hydrostatic bulk modulus is a single crystal's, in the limit of zero pressure. The minimum conductivity is Cahill's estimate of what vibrations alone would carry in the same solid fully disordered, at high temperature, and isn't the crystal's.", "An elastically stable crystal can still have unstable vibrations.", "With 4f held in the core, any softening from those electrons' order or their response to a strain is left out. In our tests on 19 such crystals of trivalent lanthanides, eight of them elements, the bulk modulus was typically 4% from the measured one.", "The remaining notes are on the crystal's structure and ground state.", "Ho is calculated as trivalent, with its 4f electrons held in the core, so their moment and levels are left out. Its PAW file is pslibrary's, regenerated with an added f projector that was set by agreement with VASP.", "The gap in r²SCAN is usually too narrow, but the 4f levels that are left out, above all Pr's and Tb's, can really lie inside a wide gap, and make the real one narrower still."], "caution": "The crystal's structure or ground state is in some doubt; see the notes after the results.", "values": {"bulk_modulus_GPa": 159, "shear_modulus_GPa": 70.0, "young_modulus_GPa": 183, "poisson_ratio": 0.31, "elastically_stable": true, "elastic_constants_GPa": {"C11": 237, "C12": 121, "C44": 79.1}, "density_g_per_cm3": 8.61, "hydrostatic_bulk_modulus_GPa": 159, "bulk_modulus_bounds_GPa": [159, 159], "shear_modulus_bounds_GPa": [69.2, 70.8], "universal_anisotropy_index": 0.12, "bulk_over_shear_modulus": 2.28, "young_moduli_along_x_y_z_GPa": [156, 156, 156], "linear_compressibilities_along_x_y_z_per_TPa": [2.09, 2.09, 2.09], "longitudinal_sound_speed_km_per_s": 5.42, "transverse_sound_speed_km_per_s": 2.85, "mean_sound_speed_km_per_s": 3.19, "debye_temperature_K": 389, "minimum_lattice_thermal_conductivity_W_per_m_K": 1.0}, "measured": ["The measured bulk modulus is 155 GPa, extrapolated to zero porosity, by sonic resonance, on a polycrystal (assessed by Munro, NISTIR 6853, 2002).", "The measured isotropic shear modulus is 65.5 GPa, extrapolated to zero porosity, at room temperature, by sonic resonance, on a polycrystal (quoted by Munro, NISTIR 6853, 2002).", "The measured isotropic Young's modulus is 175 GPa, extrapolated to zero porosity, by sonic resonance, on a polycrystal (assessed by Munro, NISTIR 6853, 2002).", "The measured isotropic Poisson's ratio is 0.29, extrapolated to zero porosity, at room temperature, by sonic resonance, on a polycrystal (quoted by Munro, NISTIR 6853, 2002).", "Crystals usually soften as they warm, so a modulus that is measured at room temperature tends to lie below the true one at 0 K.", "Measured: Debye temperature 376.9 K (Mn2O3 type, polycrystal, 298 K, from elastic constants).", "Measured: Poisson's ratio 0.29 (Mn2O3 type, polycrystal, 298 K, resonance).", "Measured: Poisson's ratio 0.29 (ceramic, 298 K, extrapolated to zero porosity).", "Measured: Young's modulus 175 GPa.", "Measured: Young's modulus 169.4 GPa (polycrystal, sonic resonance).", "Measured: bulk modulus 134 GPa (293 K).", "Measured: bulk modulus 155 GPa (powder, equation of state).", "Measured: density 8.36 g/cm³ (cubic).", "Measured: density 8.35 g/cm³.", "Measured: density 8.41 g/cm³.", "Measured: longitudinal speed of sound 5.139 km/s (Mn2O3 type, polycrystal, 298 K, resonance).", "Measured: shear modulus 66.9 GPa (ceramic, 298 K, extrapolated to zero porosity).", "Measured: shear modulus 65.64 GPa (Mn2O3 type, polycrystal, 298 K, resonance).", "Measured: transverse speed of sound 2.793 km/s (Mn2O3 type, polycrystal, 298 K, resonance)."], "structure": {"cell": {"a": 10.526}, "sites": [["Ho", "8a", 0, 0, 0], ["Ho", "24d", 0.2827, 0, 0.25], ["O", "48e", 0.0984, 0.1411, 0.6297]], "relaxed_in": "r²SCAN", "starting_structure": "a measured one from the Crystallography Open Database"}, "ground_state": {"method": "r²SCAN", "program": "our DFT code", "energy_above_hull_meV_per_atom": 0, "magnetic_order_without_4f_moments": "none"}, "notes_on_the_results": {"notes": ["The remaining notes are on the crystal's structure and ground state.", "Learned potentials relaxed some other structures of this formula and put them higher, and DFT didn't calculate them, so one may still be lower."]}, "run_times": {"this_property": ["Our DFT code, r²SCAN relaxation in a fixed cell for the elastic constants, 3 runs (40 atoms, 32 k-points): from 10 s (3 steps) to 62 s (4 steps) on 16 vCPUs, summing to 1.7 min."]}}